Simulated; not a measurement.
{"formula": "BaCe2ZnS5", "space_group": "I4/mcm", "property": "Bader charges", "method": {"name": "r²SCAN, with Bader's analysis of the density", "program": "our DFT code", "known_error": "In our tests on over 100 crystals, our DFT code's and VASP's mean charges of an element differed by 0.01 e in the median, and by about 0.3 e at most, in perchlorates, where our DFT code's match a calculation with all the electrons."}, "notes": ["A Bader charge is not an oxidation state: in a salt it's usually smaller, and in an alloy it also counts how the atoms share the space.", "Our own script averages the atoms' charges, and gives any maximum of the density on a bond between two like atoms of a non-metal or metalloid to those atoms.", "The remaining notes are on the crystal's structure and ground state.", "r²SCAN leaves the 4f electron of trivalent Ce at the Fermi level, which can make an insulator a metal. A partly filled 4f shell has several states in r²SCAN, and a calculation can end in one that is up to 0.1 eV per atom above the lowest.", "Beside the open 4f shell of trivalent Ce, Eu or Yb, the gap in r²SCAN usually opens at the 4f levels, and was 4 to 8 times too narrow in our tests on five oxides.", "r²SCAN can choose the wrong magnetic order, or give one to a crystal that really has none."], "caution": "The crystal's structure or ground state is in some doubt; see the notes after the results.", "structure": {"cell": {"a": 7.925, "c": 13.652}, "sites": [["Ba", "4a", 0, 0, 0.25], ["Ce", "8h", 0.1625, 0.6625, 0], ["Zn", "4b", 0, 0.5, 0.25], ["S", "4c", 0, 0, 0], ["S", "16l", 0.15, 0.65, 0.3643]], "relaxed_in": "r²SCAN", "starting_structure": "a measured one from the Crystallography Open Database"}, "values": {"mean_charges_e": {"Ba": 1.54, "Ce": 1.87, "Zn": 0.94, "S": -1.24}, "mean_basin_volumes_Å3": {"Ba": 26.3, "Ce": 19.6, "Zn": 12.4, "S": 27.3}}, "ground_state": {"method": "r²SCAN", "program": "our DFT code", "energy_above_hull_meV_per_atom": 3, "magnetic_order": "ferromagnetic", "kind_of_order_is_decided_in_this_method": false}, "notes_on_the_results": {"notes": ["The remaining notes are on the crystal's structure and ground state.", "The magnetic order is undecided, since the lowest states are too close to rank with confidence.", "The gap depends on the order: in r²SCAN and on the same k-points, another state, with opposed spins and no net moment, has a gap that is 0.16 eV wider.", "A distortion to a lower symmetry strains the crystal by up to 0.3% and shifts atoms by up to 0.05 Å, which is averaged out in the structure that is given."]}, "run_times": {"this_property": ["Our DFT code, r²SCAN single point with Bader charges (18 atoms, 96 k-points, spin-polarised): 2.9 min on 16 vCPUs (AMD EPYC)."]}}